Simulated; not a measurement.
{"formula": "Li2FeBr4", "space_group": "Cmmm", "property": "altermagnetism and spin splitting", "method": {"name": "r²SCAN+U (U = 2.5 eV on Fe)", "program": "dft", "known_error": "Its classing of a given order agreed with a second analysis for all 137 antiferromagnets in our tests, so it is as sure as the calculated order and structure."}, "notes": ["The remaining notes are on the crystal's structure and ground state.", "In our tests on five chlorides and bromides, the gap in r²SCAN with a U was up to 1.5 eV too narrow.", "r²SCAN+U can choose the wrong magnetic order, or give one to a crystal that really has none."], "values": {"is_altermagnet": false, "largest_spin_moment_within_a_sphere_μB": 3.64}, "structure": {"cell": {"a": 7.832, "b": 10.814, "c": 3.877}, "sites": [["Li", "4e", 0.25, 0.25, 0], ["Fe", "2c", 0.5, 0, 0.5], ["Br", "4g", 0.2649, 0, 0], ["Br", "4j", 0, 0.2579, 0.5]], "relaxed_in": "r²SCAN+U (U = 2.5 eV on Fe)", "starting_structure": "a calculated one from the Materials Project"}, "ground_state": {"method": "r²SCAN+U", "program": "dft", "energy_above_hull_meV_per_atom": 2, "magnetic_order": "antiferromagnetic"}, "notes_on_the_results": {"notes": ["In the calculated order, spins are parallel out to 3.88 Å, and opposed in all of the Fe–Fe pairs at 6.68 Å and in all at 7.72 Å. The real crystal's pattern can be another.", "It isn't an altermagnet, since a translation takes one spin's atoms to the other's, which makes the two spins' bands the same at every k-point. None of the orders that were searched is one."]}}